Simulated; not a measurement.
{"material": "amorphous SiO₂/largely crystalline HfO₂ with an oxide layer of 50% Dy and 50% Nd", "family": "dipole layers between amorphous silica and largely crystalline hafnia", "design": {"dopant": "Dy", "codopant": "Nd", "share": 50}, "added_cations_1e14_per_cm2": {"Dy": 3.63, "Nd": 3.63}, "method": "Learned potentials made this structure. NEP89 quenched the two films, and PET-MAD relaxed them, and then, with every mass set to 25 u, melted the middle of the stack at 5000 K, held it at 3200 K for 4.5 ps, cooled it to 1400 K in 9 ps and then to 100 K, and relaxed it. r²SCAN in our DFT code at 500 eV (PAW, Γ point, dipole correction) then relaxed it for up to 12 steps, towards 0.12 eV/Å. Atoms tagged 0 stayed where the potentials put them, and those tagged 2 moved as one body. The undoped stacks' and crystalline oxides' values were calculated beforehand in our DFT code, with the same PAW files. A threshold shift is the vacuum step of a blank, which is the same stack with a layer of HfO₂, less this stack's. The learned potential is poor for open 4f shells, so it melted Y in place of Dy, and only the DFT relaxation tells the two apart. There Dy is trivalent, with its 4f electrons held in the core, so their levels are left out of the gap. The learned potential is poor for open 4f shells, so it melted La in place of Nd, and only the DFT relaxation tells the two apart. There Nd is trivalent, with its 4f electrons held in the core, so their levels are left out of the gap.", "check_against_measurements": "This method missed its check: for six elements, differences between mean shifts were 0.32 V off, where 0.25 was allowed and predicting no change gives 0.44. That supports a large change's direction, and not its size. The other quantities are unchecked. Measured with Dy alone, in other stacks: about −0.25 V from a 1 nm cap, of which an unknown share reached the interface (Van Elshocht et al., Journal of Vacuum Science and Technology B 27, 209, 2009). No measured shift was compared for Nd.", "limits": "There is no silicon channel, gate metal or fixed charge, and the layer was put at the interface by hand. The potentials have no explicit long-range electrostatics. PET-MAD's energies favour large dipoles more than r²SCAN's do, so it probably exaggerates differences between layers. The slab's free faces can set its gap. The melt's height is fixed by an assumed volume for each oxide, which the added thickness mostly repeats.", "note": "This is one small glass. Its step scatters from glass to glass by 0.6 to 1.2 V, depending on the layer, so only the mean of many is a prediction. A state's shares are as our DFT code divides it among the atoms, and another division would give other shares.", "caution": "Some of these results are doubtful; see the notes after them.", "zero_of_the_shifts": "The blank only adds HfO₂ to HfO₂, which should shift nothing, yet its vacuum step lies 0.26 ± 0.05 V from that of the stack with no layer, for an unknown cause. So the zero of these shifts is unsure by about that much, and those from the blank were mostly more negative than the measured ones.", "threshold_shift_of_all_cells_V": {"mean": -0.592, "standard_error": 0.069, "cells": 128, "mean_from_the_stack_with_no_layer": -0.327}, "r2SCAN": {"vacuum_step_hafnia_less_silica_eV": -1.545, "slab_gap_eV": 4.199, "highest_filled_state_shares": {"Si": 0.0, "O": 0.95, "Hf": 0.03, "Nd": 0.01, "Dy": 0.01}, "lowest_empty_state_shares": {"Si": 0.0, "O": 0.4, "Hf": 0.59, "Nd": 0.0, "Dy": 0.0}, "threshold_shift_V": 0.127, "largest_force_left_eV_per_angstrom": 0.274, "dopants": {"Dy": {"effective_coordination_number": 5.79, "oxygen_bond_angstrom": 2.28, "share_of_its_oxygens_on_Si": 0.39, "share_of_its_oxygens_on_Hf": 0.5}, "Nd": {"effective_coordination_number": 5.18, "oxygen_bond_angstrom": 2.388, "share_of_its_oxygens_on_Si": 0.55, "share_of_its_oxygens_on_Hf": 0.35}}, "Si_O_Si_bridges": 42, "oxygens_on_one_Si": 12, "O_O_bonds": 0}, "structure_from_the_learned_potentials": {"cell_angstrom": [10.5, 10.5, 29.0], "elements": "Si O O Si Si Si Si O O Si Si O Si O O O O O O Si O O Si O O O O Si O Si O Si O O O O O O Si O O O Si O Si O Si Si O Si O Si Si O O Si O O O O O O O Si O Si O O O O O O O O O Hf Hf Hf O O O Hf O Hf O Hf O Hf Hf Hf O O O Hf O O Hf Hf O O Hf Hf O O O Hf O O Hf O O Hf O O O O O Hf Hf O O Hf O O Hf O O Hf Hf O O O O O O O O O O O Hf O O O O Nd Nd Nd O O O Dy O Nd Dy O O Dy O Dy O O O O", "tags": "00011000001101010111011001100101111101110100111110001101111001001010101012121222221222212211211211212121112211121121212211221222211121121121112211111111111111111111", "positions_angstrom": [[0.76, 0.581, 5.748], [4.452, 4.374, 7.914], [8.65, 3.185, 6.637], [3.57, 4.37, 12.669], [9.786, 4.535, 10.434], [4.683, 7.5, 6.447], [5.706, 1.906, 5.84], [0.191, 9.733, 6.455], [2.17, 0.05, 5.096], [8.631, 1.666, 6.048], [6.29, 6.936, 10.406], [4.937, 6.28, 9.829], [9.533, 9.768, 7.597], [2.035, 3.286, 18.226], [4.379, 6.017, 5.835], [0.872, 4.196, 10.68], [1.183, 1.844, 6.673], [9.925, 8.922, 11.544], [8.987, 3.45, 11.277], [6.762, 0.476, 13.457], [5.341, 3.475, 5.576], [5.95, 8.395, 10.988], [6.176, 6.005, 13.167], [3.704, 10.429, 7.35], [3.813, 7.754, 7.803], [4.112, 10.296, 11.463], [9.611, 6.071, 11.0], [9.352, 4.511, 7.241], [2.787, 3.875, 5.937], [1.128, 4.433, 14.474], [4.206, 8.718, 5.457], [6.98, 8.346, 14.972], [10.164, 9.82, 9.061], [6.845, 6.146, 11.691], [7.024, 4.984, 14.068], [5.728, 10.305, 9.318], [7.197, 1.58, 5.298], [6.669, 0.245, 11.848], [2.231, 4.255, 9.824], [4.625, 5.601, 12.88], [8.646, 0.603, 7.29], [3.358, 4.111, 11.042], [1.56, 3.396, 6.885], [2.054, 3.38, 8.43], [3.937, 6.089, 8.608], [5.286, 0.6, 14.118], [0.001, 7.285, 11.604], [2.941, 0.738, 10.752], [1.73, 10.245, 10.377], [7.62, 7.162, 7.596], [9.89, 1.242, 5.055], [4.726, 0.668, 8.381], [5.61, 9.949, 10.906], [2.34, 1.737, 11.827], [8.622, 8.436, 7.593], [0.5, 9.239, 10.293], [7.306, 6.9, 9.159], [3.705, 1.367, 9.459], [7.627, 1.808, 13.785], [9.582, 4.357, 8.837], [0.354, 4.46, 6.606], [1.063, 7.701, 10.386], [4.675, 0.869, 5.121], [4.265, 4.461, 6.29], [8.366, 7.641, 15.353], [3.661, 10.243, 5.725], [2.485, 5.737, 9.157], [8.454, 5.859, 7.012], [2.18, 4.976, 13.346], [5.608, 1.663, 7.458], [4.133, 3.178, 13.652], [6.298, 7.531, 6.709], [2.021, 6.738, 18.231], [6.548, 1.56, 23.943], [7.546, 8.479, 20.074], [5.11, 1.559, 22.417], [4.684, 10.437, 16.006], [10.366, 5.054, 22.413], [6.223, 10.308, 22.13], [8.993, 5.053, 23.881], [3.697, 6.814, 21.938], [10.36, 1.558, 22.414], [10.054, 3.323, 18.28], [5.108, 8.56, 22.423], [3.695, 10.312, 21.935], [7.696, 10.307, 23.515], [8.955, 3.299, 21.93], [3.431, 6.824, 19.816], [7.698, 6.806, 23.515], [7.699, 3.304, 23.513], [4.829, 1.471, 20.256], [4.513, 5.023, 16.163], [3.737, 8.564, 23.895], [0.855, 5.062, 18.637], [7.593, 4.926, 19.678], [8.948, 6.809, 21.93], [3.395, 10.284, 19.822], [8.682, 10.242, 19.774], [1.296, 8.559, 23.942], [10.125, 5.081, 20.292], [2.446, 6.809, 23.52], [8.786, 3.382, 19.865], [6.232, 3.307, 22.122], [10.088, 1.529, 20.297], [1.987, 10.378, 18.274], [3.488, 3.33, 19.861], [0.982, 3.306, 22.122], [6.554, 5.055, 23.943], [0.822, 1.531, 18.711], [7.282, 6.922, 18.087], [4.583, 7.101, 18.136], [2.448, 3.306, 23.516], [4.734, 3.144, 18.27], [9.933, 6.511, 18.147], [0.975, 6.808, 22.129], [4.842, 8.592, 20.249], [0.973, 10.31, 22.129], [8.625, 6.749, 19.71], [2.444, 10.31, 23.519], [8.989, 8.558, 23.885], [2.279, 5.036, 20.07], [6.13, 8.519, 18.557], [3.739, 1.559, 23.891], [3.704, 3.305, 21.934], [5.999, 1.436, 18.494], [6.224, 6.809, 22.132], [1.302, 5.056, 23.942], [10.36, 8.559, 22.415], [5.115, 5.056, 22.418], [7.218, 10.239, 18.368], [1.513, 2.859, 14.666], [10.048, 8.519, 20.093], [8.945, 10.309, 21.928], [4.775, 5.097, 20.192], [7.6, 1.805, 19.661], [6.549, 8.558, 23.945], [2.294, 1.58, 20.1], [6.075, 7.439, 13.974], [1.296, 1.562, 23.944], [6.033, 1.519, 16.513], [0.844, 8.638, 18.378], [3.311, 1.351, 15.984], [3.742, 5.057, 23.887], [8.989, 1.553, 23.888], [10.015, 10.397, 18.26], [3.128, 7.101, 15.985], [9.877, 2.322, 12.964], [10.324, 8.945, 14.473], [7.267, 4.122, 16.688], [6.05, 8.772, 16.25], [0.405, 7.155, 13.143], [5.856, 5.152, 18.04], [4.685, 10.256, 18.16], [8.842, 5.491, 15.977], [2.684, 1.06, 13.862], [3.373, 9.244, 15.123], [10.051, 4.432, 14.157], [6.169, 3.172, 14.96], [2.291, 8.555, 19.958], [3.113, 3.424, 16.326], [7.525, 9.689, 14.16], [0.943, 8.333, 16.406], [0.574, 0.418, 13.764], [1.43, 5.129, 15.948]]}, "structure_after_r2SCAN": {"cell_angstrom": [10.5, 10.5, 29.0], "elements": "Si O O Si Si Si Si O O Si Si O Si O O O O O O Si O O Si O O O O Si O Si O Si O O O O O O Si O O O Si O Si O Si Si O Si O Si Si O O Si O O O O O O O Si O Si O O O O O O O O O Hf Hf Hf O O O Hf O Hf O Hf O Hf Hf Hf O O O Hf O O Hf Hf O O Hf Hf O O O Hf O O Hf O O Hf O O O O O Hf Hf O O Hf O O Hf O O Hf Hf O O O O O O O O O O O Hf O O O O Nd Nd Nd O O O Dy O Nd Dy O O Dy O Dy O O O O", "tags": "00011000001101010111011001100101111101110100111110001101111001001010101012121222221222212211211211212121112211121121212211221222211121121121112211111111111111111111", "positions_angstrom": [[0.76, 0.581, 5.748], [4.452, 4.374, 7.914], [8.65, 3.185, 6.637], [3.782, 4.037, 12.592], [9.806, 4.386, 10.436], [4.683, 7.5, 6.447], [5.706, 1.906, 5.84], [0.191, 9.733, 6.455], [2.17, 0.05, 5.096], [8.631, 1.666, 6.048], [6.294, 6.9, 10.376], [4.994, 6.177, 9.792], [9.533, 9.768, 7.597], [2.31, 2.783, 17.811], [4.379, 6.017, 5.835], [0.918, 4.156, 10.704], [1.183, 1.844, 6.673], [10.11, 8.749, 11.459], [9.093, 3.201, 11.205], [7.047, 0.164, 13.201], [5.341, 3.475, 5.576], [5.799, 8.294, 11.015], [6.45, 5.701, 13.004], [3.704, 10.429, 7.35], [3.813, 7.754, 7.803], [4.122, 10.368, 11.444], [9.584, 5.917, 10.991], [9.352, 4.511, 7.241], [2.787, 3.875, 5.937], [1.356, 4.064, 14.361], [4.206, 8.718, 5.457], [7.279, 8.039, 14.658], [10.157, 9.887, 9.066], [6.997, 6.051, 11.53], [7.398, 4.716, 13.829], [5.659, 10.2, 9.263], [7.197, 1.58, 5.298], [6.824, 0.105, 11.591], [2.266, 4.188, 9.837], [4.954, 5.14, 12.759], [8.646, 0.603, 7.29], [3.407, 3.883, 11.001], [1.56, 3.396, 6.885], [2.054, 3.38, 8.43], [3.958, 6.039, 8.6], [5.561, 0.148, 13.838], [0.12, 7.086, 11.367], [2.88, 0.627, 10.588], [1.94, 9.894, 10.145], [7.62, 7.162, 7.596], [9.89, 1.242, 5.055], [4.726, 0.668, 8.381], [5.592, 9.87, 10.85], [2.055, 1.531, 11.604], [8.622, 8.436, 7.593], [0.556, 9.081, 10.116], [7.314, 6.984, 9.154], [3.696, 1.385, 9.418], [7.936, 1.462, 13.576], [9.582, 4.357, 8.837], [0.354, 4.46, 6.606], [0.925, 7.504, 9.98], [4.675, 0.869, 5.121], [4.265, 4.461, 6.29], [8.666, 7.317, 14.993], [3.661, 10.243, 5.725], [2.547, 5.687, 9.238], [8.454, 5.859, 7.012], [2.553, 4.769, 13.472], [5.608, 1.663, 7.458], [4.272, 2.72, 13.427], [6.298, 7.531, 6.709], [2.299, 6.325, 17.812], [6.803, 1.101, 23.492], [7.818, 8.031, 19.628], [5.365, 1.1, 21.966], [4.868, 9.985, 15.65], [10.621, 4.595, 21.962], [6.478, 9.848, 21.679], [9.248, 4.594, 23.43], [3.952, 6.355, 21.486], [10.615, 1.099, 21.963], [10.326, 2.866, 17.823], [5.363, 8.101, 21.972], [3.95, 9.853, 21.484], [7.951, 9.848, 23.064], [9.21, 2.839, 21.478], [3.703, 6.382, 19.368], [7.953, 6.347, 23.064], [7.954, 2.844, 23.062], [5.08, 1.025, 19.832], [4.865, 4.513, 15.756], [3.992, 8.105, 23.444], [1.143, 4.597, 18.127], [7.862, 4.496, 19.258], [9.203, 6.349, 21.479], [3.637, 9.822, 19.396], [8.957, 9.81, 19.323], [1.551, 8.1, 23.491], [10.403, 4.628, 19.834], [2.701, 6.349, 23.068], [9.067, 2.955, 19.403], [6.486, 2.848, 21.671], [10.35, 1.065, 19.838], [2.249, 9.899, 17.85], [3.714, 2.871, 19.435], [1.237, 2.847, 21.671], [6.809, 4.596, 23.492], [1.09, 1.064, 18.252], [7.56, 6.48, 17.627], [4.848, 6.672, 17.657], [2.702, 2.847, 23.065], [4.975, 2.728, 17.884], [10.19, 6.053, 17.698], [1.23, 6.349, 21.678], [5.104, 8.122, 19.809], [1.228, 9.85, 21.678], [8.899, 6.302, 19.275], [2.698, 9.85, 23.068], [9.244, 8.099, 23.434], [2.55, 4.585, 19.585], [6.409, 8.087, 18.123], [3.994, 1.1, 23.44], [3.959, 2.846, 21.482], [6.247, 1.009, 18.101], [6.478, 6.35, 21.68], [1.557, 4.597, 23.491], [10.615, 8.1, 21.964], [5.37, 4.597, 21.967], [7.469, 9.834, 17.973], [1.702, 2.486, 14.372], [10.313, 8.057, 19.651], [9.2, 9.85, 21.477], [5.041, 4.668, 19.765], [7.864, 1.393, 19.23], [6.804, 8.098, 23.494], [2.537, 1.108, 19.675], [6.256, 7.091, 13.836], [1.551, 1.103, 23.492], [6.126, 1.197, 16.133], [1.116, 8.17, 17.951], [3.394, 0.805, 15.635], [3.997, 4.598, 23.436], [9.244, 1.094, 23.437], [10.269, 9.929, 17.799], [3.351, 6.586, 15.605], [10.193, 2.027, 12.77], [10.558, 8.575, 14.156], [7.581, 3.678, 16.386], [6.42, 8.517, 15.944], [0.786, 6.917, 12.797], [6.119, 4.72, 17.669], [4.944, 9.823, 17.775], [9.055, 5.188, 15.682], [2.862, 0.65, 13.526], [3.692, 8.673, 14.796], [10.313, 4.15, 13.955], [6.478, 2.883, 14.679], [2.546, 8.097, 19.553], [3.468, 2.892, 15.963], [7.825, 9.318, 13.76], [1.212, 7.839, 15.979], [0.781, 0.067, 13.574], [1.62, 4.638, 15.881]]}, "notes_on_the_results": {"known_limit": "Where our DFT code holds a lanthanide's 4f shell in the core, it uses pslibrary's PAW files with an added f projector. That projector was set by agreement with VASP, so a repeat in VASP isn't wholly independent. "}, "run_times": ["melt and quench of 2 cells with the learned potential PET-MAD, 64 runs (164 atoms): 3,372 to 6,911 s each on 4 vCPUs (AMD EPYC).", "r²SCAN relaxation in our DFT code, 128 runs (164 atoms): 130 to 1,704 s each on 16 vCPUs (AMD EPYC, Intel Xeon).", "HSE06 single point in our DFT code, 4 runs (164 atoms): 450 to 790 s each on 16 vCPUs (AMD EPYC)."]}